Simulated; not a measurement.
{"film": "amorphous InGaZnO₄ of low density (5.24 g/cm³)", "defect": "an oxygen vacancy", "series": "Oxygen vacancies in amorphous InGaZnO₄ of low density (5.24 g/cm³), from site to site", "method": "Plane-wave PAW DFT in our DFT code, at the one k-point (¼, ¼, ¼) and at the film's own fixed lattice. r²SCAN found the structures, with the middle of a smooth cutoff at 330 eV in the searches and then at 540 eV. HSE06, DD-PBE0 and HISS are single points at those structures, at 510 eV. DD-PBE0 has 1/ε∞ = 0.307 of exact exchange, by the film's calculated ε∞, and HISS is a double range-separated hybrid. An even number of electrons was relaxed without spin, and then tested for a lower magnetic state in r²SCAN, but in the hybrids only at saddles with a narrow gap. \"HSE06, relaxed\" is no single point, but has each structure converged again in HSE06. At each charge DFT relaxed starting structures about the site, and for a full shell that stayed there a learned potential proposed more. The lowest form at the site was taken, which needn't be the lowest in the cell. Where hops were searched, it then settled, step by step, into any lower minimum that it reaches with its electrons kept, either over less than 0.2 eV or, if that minimum is no hop away, by a way no higher than its lowest hop. Values are for the settled form unless they say otherwise. A vacancy lies at that O site of the perfect film which is left over when all O are matched to those by the least movement, so it can move while trapped electrons stay on some of the same metals. An ionised one often settles at another site, and its main level then includes that move. Annealing, which wasn't done, would let an ionised one find lower sites and the glass close up further about it, and so raise its levels. A formation energy has the Fermi level at the conduction edge, counts O from ½O₂ and H from ½H₂ at rest, and has Kumagai and Oba's correction for a charge's images. A level (q/q′) is the Fermi level at which those charges tie. Levels are counted from the same method's conduction edge in the perfect cell, with its atoms at rest, so a negative one is in the gap and a positive one in the band. That edge is at Γ, from a 2×2×2 mesh. Electrons that spread over more than a quarter of the atoms are the band's, and give no value. Atoms' shares and charges, lengths and harmonic wavenumbers are r²SCAN's. A free energy adds the ideal gas and three modes for each atom that comes or goes, and no other change in the film's vibrations or edges. To see whether the glass itself had relaxed, each full shell's form was undone, with any missing O put back in the best of up to 25 holes. A form one hop away wasn't, and may include such a gain. It's the end of one of the lowest few hops, and others may end lower. In, Ga and Zn count as bonded to O within 2.65, 2.35 and 2.5 Å, and to H within 2.45, 2.2 and 2.25. A bond to O is broken or made if it passes that by 0.15 Å on both sides. Coordinates are in Å from the O, the vacant site, the H or the middle of two H.", "film's_making": "The film is modelled by 8 cubic, periodic and stoichiometric cells of 168 atoms, with no surface and no hydrogen of their own. A learned potential cooled each from a melt, at 10 K/ps from 1,900 to 700 K, in a swollen box that it then released, which left it less dense, with wider voids. r²SCAN relaxed the cells to zero pressure, though a cube keeps a shear stress of about 1 GPa, and aged them: it put a vacancy (neutral, and +2) or a proton at each O, or a hydride beside each metal atom, relaxed, undid that and relaxed again, and kept any form that was over 0.04 eV lower with no O–O or metal–metal bond. A wider search can still find lower ones. A sputtered or ALD film isn't made so, and its structure may differ.", "known_errors": "At 34 sites r²SCAN's search was repeated with twice the effort and another seed. Of their 60 forms, 49 kept their energy within 0.05 eV. Seven came out lower, by up to 0.4 eV (about 30% of r²SCAN's gap), and four higher, by up to 0.75. Forms in five compositions were relaxed again in cells eight times as large, in r²SCAN at the lower cutoff and with no new search. Some bare vacancies then gave their electrons to the band, and fell by 0.4 to 1.5 eV (30% of r²SCAN's gap or more), so the small cell can hold forms that a film wouldn't. They were all three neutral ones whose filled level lay within 0.3 eV of the conduction edge, three of 13 from there to 0.7, and seven of nine at +1 within 0.6, but none of 13 deeper forms. With electrons kept at the defect, 39 levels moved by 0.05 eV (root mean square; 4% of that gap), and 81 formation energies by 0.06, but 20 others, in which more than five atoms move over 0.5 Å, by 0.18 (15%). At the same structures, 16 r²SCAN levels differed in VASP by 0.04 eV, and 40 formation energies by 0.07 (root mean squares; 3 and 5% of the gap). From each method's conduction edge, 29 levels lay on average 0.57 eV higher in r²SCAN than in the RPA with G₀W₀'s edge, and 0.40 higher in HSE06 (19 and 14% of G₀W₀'s gap). DD-PBE0's and HISS's differed from the RPA's by 2 and 5% of it (root mean squares), though their gaps are 17% wider. Where the ionised vacancy barely stays at its site, how far it settles depends on the search. ", "lab_check": "We found no measured thermodynamic level or formation energy of this defect in an amorphous film, so those and their trends with composition are unchecked. In crystalline ZnO, each method makes the vacancy deep, with no stable +1 charge, as is observed. Its filled level's depth there was 32% (1.0 eV) less than its absorption peak's energy in HSE06, which misses our bar of 0.8 eV, and 9 to 11% less in DD-PBE0 and HISS. With no bar set, 53 neutral vacancies' filled levels in amorphous InGaZnO₄ were compared with the mean optical depths of states in two sorts of transistor, which were put down to vacancies only by comparison with DFT. On average HSE06's were 17 and 31% too shallow, DD-PBE0's 36 and 13% too deep, and HISS's within 15%. HSE06's gap of amorphous InGaZnO₄ is 21% under measured ones, and DD-PBE0's and HISS's are 8 to 9% over.", "cell": {"atoms": "In24 Ga24 Zn24 O96", "side_Å": 13.19, "film's_density_g/cm³": 5.24}, "site": "cell 5, site 151 (Ga2Zn), an O that was chosen at random, apart from its cell's others", "that_O_in_the_perfect_film": {"its_metals_(and_how_many_O_each_has)": "Ga at 1.84 Å (4 O), Ga at 1.84 Å (5 O), Zn at 2.04 Å (4 O)", "Bader_charge_e": -1.31, "electron's_potential_energy_over_the_mean_at_O_eV": -0.25, "atoms_within_3.5_Å_xyz": "O 0.00 0.00 0.00; Ga -1.57 0.28 -0.92; Ga 0.51 0.48 1.71; Zn 1.32 0.37 -1.51; O 0.45 2.12 -1.95; O -2.10 2.00 -0.76; O -0.08 2.52 1.70; O 1.37 -1.33 -2.41; O 1.32 -1.24 2.51; O -1.48 -0.46 -2.68; O -0.89 0.15 3.01; O -3.08 -0.73 -0.54; O 2.28 1.17 2.03; In -0.55 3.35 -0.38; O 3.02 1.21 -1.26; O -0.48 -3.38 0.69"}, "cell's_gap_eV": {"r²SCAN": 1.35, "HSE06": 2.49, "DD-PBE0": 3.74, "HISS": 3.38, "HSE06, relaxed": 2.54}, "calculated_static_permittivity_in_the_correction": 10.0, "charges": [{"charge": "+2", "starting_structures": "30, of which 7 went to another place or bonding", "film's_change": {"furthest_move": "O by 1.57 Å", "move_over_0.5_Å": "4 O, 2 Ga and 1 In", "bonds_broken": "3 In–O", "bonds_made": "1 In–O and 3 Ga–O"}, "atoms_within_3.5_Å_xyz": "O -0.10 1.52 -1.67; Zn 1.38 0.33 -1.82; Ga -1.88 0.68 -1.54; Ga 0.79 0.84 2.42; O -2.16 1.79 -0.03; O 1.32 -1.46 -2.33; O 1.39 -1.07 2.56; O -0.92 0.17 3.02; O 0.04 2.57 1.85; In -0.60 3.19 -0.23; O -1.51 -0.73 -2.88; O -3.20 -0.54 -0.97; O -0.48 -3.35 0.67; O 2.95 1.18 -1.35", "formation_energy_eV": {"r²SCAN": 4.19, "HSE06": 4.31, "DD-PBE0": 5.33, "HISS": 5.22, "HSE06, relaxed": 4.36}, "of_which_the_images'_correction_in_r²SCAN_eV": 0.48, "a_lower_form_one_hop_away": {"hop": "the vacancy moves", "barrier_in_r²SCAN_eV": 1.07, "formation_energy_eV": {"r²SCAN": 3.14, "HSE06": 3.26, "DD-PBE0": 4.3, "HISS": 4.09, "HSE06, relaxed": 3.31}}}, {"charge": "+1", "starting_structures": "4, of which 1 gave electrons to the conduction band", "trapped_electrons": {"of_the_highest_filled_level": "Ga with 4 O has 36% (and gains 0.59 e), Zn with 3 O has 7% (and gains 0.10 e)", "closest_of_those_metals": "Ga–Zn at 3.02 Å, against 3.32 in the perfect film"}, "film's_change": {"furthest_move": "O by 1.52 Å", "move_over_0.5_Å": "6 O, 2 Ga, 1 Zn and 1 In", "bonds_broken": "2 In–O, 1 Ga–O and 2 Zn–O", "bonds_made": "2 Ga–O and 1 Zn–O"}, "trapped_electrons'_Kohn–Sham_level_eV": {"r²SCAN": -0.78, "HSE06": -1.36, "DD-PBE0": -2.47, "HISS": -1.97, "HSE06, relaxed": -1.71}, "formation_energy_eV": {"r²SCAN": 4.05, "HSE06": 4.14, "DD-PBE0": 4.74, "HISS": 4.91, "HSE06, relaxed": 4.16}, "of_which_the_images'_correction_in_r²SCAN_eV": 0.09}, {"charge": "0", "starting_structures": "28, of which 3 gave electrons to the conduction band", "trapped_electrons": {"of_the_highest_filled_level": "Ga with 3 O has 29% (and gains 0.92 e), Zn with 3 O has 17% (and gains 0.31 e)", "closest_of_those_metals": "Ga–Zn at 2.44 Å, against 3.32 in the perfect film"}, "film's_change": {"furthest_move": "O by 1.52 Å", "move_over_0.5_Å": "5 O, 2 Ga, 2 Zn and 1 In", "bonds_broken": "2 In–O, 1 Ga–O and 1 Zn–O", "bonds_made": "2 Ga–O and 1 Zn–O"}, "atoms_within_3.5_Å_xyz": "Zn 1.08 0.22 -1.04; Ga 0.74 -0.07 1.36; O -0.11 1.67 -1.71; Ga -1.86 0.79 -1.57; O -0.71 0.14 2.74; O -2.17 1.85 -0.03; O 1.27 -1.38 -2.18; O 1.41 -1.44 2.53; O 2.85 1.04 -1.19; O 2.29 1.13 2.08; In -0.63 3.27 -0.18; O -3.15 -0.47 -1.00; O -1.50 -0.64 -2.95; O -0.49 -3.34 0.64", "trapped_electrons'_Kohn–Sham_level_eV": {"r²SCAN": -0.81, "HSE06": -1.47, "DD-PBE0": -2.57, "HISS": -2.05, "HSE06, relaxed": -1.5}, "formation_energy_eV": {"r²SCAN": 3.52, "HSE06": 3.35, "DD-PBE0": 3.43, "HISS": 3.74, "HSE06, relaxed": 3.34}}], "level_(+2/0)_from_the_conduction_edge_eV": {"r²SCAN": -0.34, "HSE06": -0.48, "DD-PBE0": -0.95, "HISS": -0.74, "HSE06, relaxed": -0.51}, "that_level_with_the_lower_forms_one_hop_away_eV": {"r²SCAN": 0.19, "HSE06": 0.04, "DD-PBE0": -0.44, "HISS": -0.17, "HSE06, relaxed": 0.02}, "stable_charge_at_the_conduction_edge,_before_any_hop": {"r²SCAN": "0", "HSE06": "0", "DD-PBE0": "0", "HISS": "0", "HSE06, relaxed": "0"}, "those_methods_agree_on_it": true, "levels_with_every_charge_at_the_chosen_site_eV": {"(+2/+1)": {"r²SCAN": -0.15, "HSE06": -0.17, "DD-PBE0": -0.59, "HISS": -0.3, "HSE06, relaxed": -0.2}, "(+1/0)": {"r²SCAN": -0.53, "HSE06": -0.79, "DD-PBE0": -1.31, "HISS": -1.17, "HSE06, relaxed": -0.82}}, "correlation_energy_U_there,_the_second_electron's_level_less_the_first's_eV": {"r²SCAN": -0.39, "HSE06": -0.62, "DD-PBE0": -0.72, "HISS": -0.87, "HSE06, relaxed": -0.62}, "notes": ["At charge +2, the film doesn't go back once the defect is undone, but in r²SCAN stays 0.43 eV over where it began.", "At charge 0, the film doesn't go back once the defect is undone, but in r²SCAN stays 0.43 eV over where it began.", "In r²SCAN, HSE06 and relaxed HSE06, the other charge is the stable one after that hop."], "note_on_the_runs": "A run of rough relaxations has up to four, with the time of all and the steps of the longest.", "run_times": ["rough r²SCAN relaxations of a search, in our DFT code, 9 runs (167 to 168 atoms): 62 to 579 s each on 8 vCPUs (AMD EPYC).", "relaxations with a learned potential, and not DFT, 2 runs (167 atoms): 5 s each on one shared H100.", "rough r²SCAN relaxations of a search, in our DFT code, 26 runs (167 to 168 atoms): 89 to 1,744 s each on 4 vCPUs (AMD EPYC, Intel Xeon).", "r²SCAN relaxation and single point, in our DFT code, 6 runs (167 to 168 atoms): 200 to 727 s each on 8 vCPUs (AMD EPYC, Intel Xeon).", "single points in HSE06, DD-PBE0, HISS, with the search for lower states, in our DFT code, 3 runs (167 atoms): 42 to 133 s each on one H100.", "HSE06 relaxation and single point, in our DFT code, 3 runs (167 atoms): 23 to 56 s each on one H100.", "the molecule O₂ in each method, in our DFT code (2 atoms): 46 s on one H200.", "r²SCAN force constants by finite differences, in our DFT code (168 atoms): 340 s on 8 vCPUs (AMD EPYC).", "single points in HSE06, DD-PBE0, HISS, with the search for lower states, in our DFT code (168 atoms): 46 s on one H200.", "HSE06 relaxation and single point, in our DFT code (168 atoms): 27 s on one H200.", "single points in r²SCAN, HSE06, DD-PBE0, HISS, with the search for lower states, in our DFT code (168 atoms): 127 s on one H200.", "single points in HSE06, with the search for lower states, in our DFT code (168 atoms): 38 s on one H200."]}